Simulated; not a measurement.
{"formula": "Sn3TeSe6", "space_group": "P2_1/m", "property": "Mössbauer parameters", "of": {"nucleus": "119Sn"}, "method": {"name": "r²SCAN+rVV10", "program": "dft", "known_error": "These runs use's own PAW data, which differ from the ground state's."}, "notes": ["The parameters are for atoms at rest. Velocities are for the γ ray of 23.87 keV. The splitting has the sign of eQVzz, for the excited level's tabulated quadrupole moment Q of −132 mb (Stone, IAEA, INDC(NDS)-0833, 2021). A site's number counts its element's sites in the structure's order.", "The isomer shift is against CaSnO₃ or SnO₂, from the density at the nucleus by a straight line that is fitted to the measured shifts of 27 sites. How well it ranks similar crystals hasn't been tested.", "Spin–orbit coupling is left out, which can move the gradients at and beside Sn and Te. In our tests it moved some heavy elements' by next to nothing, and Bi's in Bi₂Se₃ by over half."], "caution": "The crystal's structure or ground state is in some doubt; see the notes after the results.", "values": {"sites": {"Sn1": {"isomer_shift_mm_per_s": 3.43, "quadrupole_splitting_mm_per_s": 0.71, "Vzz_1e21_V_per_m2": -8.55, "asymmetry": 0.02, "Vzz_axis": "at 43° to its shortest bond (to Se)"}, "Sn2": {"isomer_shift_mm_per_s": 3.46, "quadrupole_splitting_mm_per_s": 0.93, "Vzz_1e21_V_per_m2": -11.2, "asymmetry": 0.04, "Vzz_axis": "at 18° to its shortest bond (to Se)"}, "Sn3": {"isomer_shift_mm_per_s": 1.47, "quadrupole_splitting_mm_per_s": 0.23, "Vzz_1e21_V_per_m2": -2.66, "asymmetry": 0.4, "Vzz_axis": "towards a neighbouring Se"}}, "mean_isomer_shift_mm_per_s": 2.79}, "structure": {"cell": {"a": 12.593, "b": 3.944, "c": 12.322, "beta": 112.65}, "sites": [["Sn", "2e", 0.0781, 0.25, 0.2489], ["Sn", "2e", 0.3776, 0.25, 0.0553], ["Sn", "2e", 0.637, 0.25, 0.5864], ["Te", "2e", 0.7684, 0.25, 0.258], ["Se", "2e", 0.0699, 0.25, 0.656], ["Se", "2e", 0.2452, 0.25, 0.4734], ["Se", "2e", 0.4168, 0.25, 0.851], ["Se", "2e", 0.487, 0.25, 0.3611], ["Se", "2e", 0.7945, 0.25, 0.8081], ["Se", "2e", 0.7941, 0.25, 0.0593]], "relaxed_in": "r²SCAN+rVV10", "starting_structure": "a calculated one from the Alexandria database"}, "ground_state": {"method": "r²SCAN+rVV10", "program": "dft", "energy_above_hull_meV_per_atom": 119, "magnetic_order": "none"}, "notes_on_the_results": {"notes": ["By Löwdin's projections in the DFT code, Sn1's valence shell holds 1.84 s and 1.81 p electrons, of which the p orbital along the axis of Vzz holds 0.68 electrons, and the two across it 0.56 each on average; Sn2's valence shell holds 1.84 s and 1.80 p electrons, of which the p orbital along the axis of Vzz holds 0.68 electrons, and the two across it 0.56 each on average; Sn3's valence shell holds 1.29 s and 2.06 p electrons, of which the p orbital along the axis of Vzz holds 0.69 electrons, and the two across it 0.69 each on average. These counts move charge from anions to cations, so they compare only between sites with like neighbours, and to about 0.03 electron. In our tests an imbalance of under 0.2 electron followed the gradient poorly. In a few test crystals an s electron was worth about +3.6 mm/s of shift, and a p electron −0.4.", "The remaining notes are on the crystal's structure and ground state.", "The ground state's bands, in r²SCAN+rVV10, touch or overlap only slightly, and that functional can close a real gap."]}, "run_times": {"this_property": ["r²SCAN+rVV10 single point with electric field gradients (20 atoms, 320 k-points): 1.9 min on 16 vCPUs (Intel Xeon).", "r²SCAN+rVV10 single point with electric field gradients on a coarser k-mesh as a check (20 atoms, 168 k-points): 34 s on 16 vCPUs (Intel Xeon).", "r²SCAN+rVV10 single point (20 atoms, 72 k-points): 56 s on 16 vCPUs (Intel Xeon).", "Together these used 54 vCPU-minutes."]}}